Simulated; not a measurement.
{"formula": "Mn2GeTe2F2", "space_group": "P-4m2", "property": "magnetic ordering temperature, exchange couplings and magnons", "method": {"name": "r²SCAN fit to collinear orders' energies, with a classical Monte Carlo", "program": "The DFT code and UppASD 6.0.2", "known_error": "On insulators in our tests, it came within a quarter of the measured ordering temperature for 8 of 17, and was mostly too high."}, "notes": ["These values belong to the calculated collinear order, which may well not be the real one, and another order would have others.", "The couplings are from the energies of collinear orders, with the relaxed crystal held. 15 runs were made, in cells of up to 28 atoms. The k-meshes have 32 to 128 points.", "The Curie–Weiss temperature is much rougher than an ordering temperature, and can have the wrong sign where couplings compete.", "With the same couplings, quantum spins S would have mean-field and Curie–Weiss temperatures (S + 1)/S times as large as these classical ones.", "For Cr, Mn, Fe and Ni, r²SCAN's couplings are about 1.2 to 2.2 times too strong (judging by Alaei et al., arXiv:2504.15764). Classical spins order too low, which partly hides that in the temperature.", "The values leave out spin–orbit coupling.", "The remaining notes are on the crystal's structure and ground state.", "With spin–orbit coupling a gap in r²SCAN is usually too narrow, so it needn't be nearer the real one than the gap without.", "r²SCAN can choose the wrong magnetic order, or give one to a crystal that really has none."], "caution": "Some of these results are doubtful; see the notes after them.", "values": {"neel_temperature_K": null}, "structure": {"cell": {"a": 3.82, "c": 9.707}, "sites": [["Mn", "2g", 0, 0.5, 0.3731], ["Ge", "1a", 0, 0, 0], ["Te", "2g", 0, 0.5, 0.7846], ["F", "1c", 0.5, 0.5, 0.5], ["F", "1d", 0, 0, 0.5]], "relaxed_in": "r²SCAN", "starting_structure": "a calculated one from the Open Quantum Materials Database"}, "ground_state": {"method": "r²SCAN", "program": "dft", "energy_above_hull_meV_per_atom": 260, "magnetic_order": "antiferromagnetic"}, "notes_on_the_results": {"notes": ["The fit is too poor for any of the figures below to be given as a value. Such a misfit comes from couplings of more than two spins, from orbitals that are filled differently in different orders, or from longer couplings than could be fitted.", "They are fitted to E = −Σ J e·e over pairs of unit vectors, so a positive J favours parallel spins. There are 6 couplings, out to 7.7 Å, which take in those of longer bonds. Of the couplings, 3 are too small to tell from none, and taken as none. The fit misses the energies by 1.7 meV per spin, where those energies span 28 meV per spin. The spins are Mn 5.0 μB, by the orders' net moments.", "The chief couplings in meV, each with the first atom's number of such neighbours and how their spins lie: Mn–Mn −1.61 (4 at 3.66 Å, half opposed), −5.02 (4 at 5.40 Å, opposed), −1.59 (4 at 7.73 Å, half opposed).", "All of one atom's couplings add up to: Mn +20.1 meV. In such a sum each counts as positive where it favours this order. In the model, parallel spins lie 26 meV per spin above this order, with the structure held.", "Cooled in UppASD, the model ends in a spiral or canted state, 0.51 meV per spin below this order. That gain is 4.8% of the cooled state's energy. In that state the Mn–Mn pairs at 3.66 Å that are parallel in this order have a mean cosine of −0.16, and the Mn–Mn pairs at 7.73 Å that are parallel in this order have a mean cosine of −0.16. The gain is under twice what the fit misses its own energies by, so it doesn't show which state is really lower.", "In a classical Monte Carlo (UppASD) the cooled state orders at 43 K, against 81 K in mean field. That state isn't the collinear order that was calculated. In one direction its order has next to no stiffness, since its layers or chains are hardly coupled or since couplings cancel, and a lone layer or chain of such spins never quite orders. So the Monte Carlo's figure is only an estimate: the temperature at which the order spreads across the finite sample that was simulated, or across one of its layers. Whether and where the real crystal orders would depend on its anisotropy and on quantum fluctuations, which are left out. The Curie–Weiss temperature is −127 K for these classical spins.", "The remaining notes are on the crystal's structure and ground state.", "The ground state's band edges weren't searched for again with spin–orbit coupling, so its gap with that may be too wide.", "Without a U, the gap in r²SCAN of a compound with moments on an open d shell can be several times too narrow."]}, "run_times": {"this_property": ["r²SCAN single point, 10 runs (spin-polarised): from 10 s (7 atoms, 128 k-points) to 37 s (28 atoms, 36 k-points) on 4 vCPUs (AMD EPYC), summing to 3.7 min.", "r²SCAN single point, 5 runs (28 atoms, 32 k-points, spin-polarised): 14 to 20 s each on 16 vCPUs (AMD EPYC), summing to 82 s.", "UppASD, classical Heisenberg Monte Carlo temperature scan with the model's ground state (8 spins and 48 couplings per cell, supercells of some thousands of spins): 31 s on 16 vCPUs (AMD EPYC).", "Together these used 45 vCPU-minutes."]}}